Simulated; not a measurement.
{"formula": "Cu2MgSiS4", "space_group": "I-42m", "property": "surface energy and band edges", "of": {"face": "(1 0 3)", "terminations": ["half a plane of Cu, with S at 0.42 Å beneath it as cut", "half a plane of Cu, with S at 0.28 Å beneath it as cut"]}, "method": {"name": "r²SCAN on a slab", "program": "dft"}, "notes": ["The cut leaves half of one plane on each side, and a face that ends in a whole plane can have very different values.", "The cut breaks 7.8 Cu–S (2.30 Å), 1.9 Mg–S (2.46 Å) and 1.9 Si–S (2.14 Å) bonds per nm², for the two new faces together.", "The slab's two sides differ, so its energy and stress are their means, and any pair of numbers is in the order of the terminations.", "The slab is bare and stoichiometric. A learned potential (PET-OMat) chose its cut.", "The remaining notes are on the crystal's structure and ground state.", "r²SCAN puts Cu's and Ag's filled d levels too high, so such a compound's gap is typically 0.6 to 1.1 eV too narrow, and can close."], "caution": "Some of these results are doubtful; see the notes after them.", "values": {"mean_surface_energy_J_per_m2": null, "ionisation_energy_eV": null, "electron_affinity_eV": null}, "structure": {"cell": {"a": 5.391, "c": 10.228}, "sites": [["Cu", "4d", 0, 0.5, 0.25], ["Mg", "2a", 0, 0, 0], ["Si", "2b", 0, 0, 0.5], ["S", "8i", 0.2249, 0.2249, 0.3742]], "relaxed_in": "r²SCAN", "starting_structure": "a calculated one from the Open Quantum Materials Database", "slab": {"atoms": 96, "thickness_A": 17.3, "surface_cell": {"a": 9.94, "b": 10.78, "gamma": 74.3}}}, "ground_state": {"method": "r²SCAN", "program": "dft", "energy_above_hull_meV_per_atom": 3, "magnetic_order": "none"}, "notes_on_the_results": {"notes": ["As cut, the slab has an electric field inside, from a polar cut or from charge that passes between its sides, and it wasn't relaxed. Another termination of this face needn't have one. Such a field tilts a slab's levels, and makes its energy depend on its thickness. So its figures are unreliable, and none is given as a value."], "on_the_method": {"known_error": "None applies, since it gives no value."}}, "run_times": {"this_property": ["The learned potential PET-OMat, first guess at the structure, which DFT may not use (8 atoms): 8 s on 4 vCPUs (Intel Xeon).", "The learned potential PET-OMat, screening and relaxations of candidate slabs, 3 runs (at most 128 atoms): from 96 s (1 face) to 7.4 min (13 faces) on 16 vCPUs (AMD EPYC), summing to 11 min.", "r²SCAN relaxation in a fixed cell, 6 runs (cell with vacuum): from 11 s (32 atoms, 9 k-points, 2 steps) to 55 s (72 atoms, 6 k-points, 6 steps) on 16 vCPUs (AMD EPYC), summing to 2.8 min.", "r²SCAN single point, 8 runs: from 10 s (8 atoms, 80 k-points) to 42 s (32 atoms, 16 k-points, cell with vacuum) on 4 vCPUs (AMD EPYC), summing to 2.9 min.", "r²SCAN single point, 10 runs: from 10 s (48 atoms, 3 k-points, cell with vacuum) to 5.0 min (96 atoms, 36 k-points, cell with vacuum) on 16 vCPUs, summing to 11 min.", "r²SCAN single point with band energies, 3 runs (cell with vacuum): from 33 s (32 atoms, 16 k-points, bands at 28 k-points) to 2.1 min (72 atoms, 8 k-points, bands at 22 k-points) on 16 vCPUs (AMD EPYC), summing to 3.7 min.", "r²SCAN single point with band energies (8 atoms, 75 k-points, bands at 1 k-point): 7 s on 4 vCPUs (AMD EPYC).", "HSE06 single point with band energies (8 atoms, 75 k-points, bands at 4 k-points): 23 s on 16 vCPUs (AMD EPYC).", "HSE06 single point, 3 runs (cell with vacuum): from 27 s (24 atoms, 9 k-points) to 88 s (48 atoms, 3 k-points) on 16 vCPUs (AMD EPYC), summing to 3.0 min.", "Together these used 8.7 vCPU-hours.", "These runs were for 4 cuts of its faces together."]}}